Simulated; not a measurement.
{"formula": "SrSe", "space_group": "Fm-3m", "property": "the electronic and static permittivities, Born charges and optical vibrations at Γ", "method": {"name": "the dielectric response, starting from the crystal as relaxed in B3LYP", "program": "our DFT code", "run_in": "B3LYP", "by_quantity": ["birefringence: B3LYP, of the electrons alone, at long wavelengths; in size", "refractive index: B3LYP, of the electrons alone, at long wavelengths"], "in_general": "Perturbation theory gives the electronic permittivity and, except in most magnets, the Born charges. Where it can't take the ground state's functional, another stands in. Harmonic vibrations give the ions' part. Against measurements, r²SCAN's electronic permittivity was typically 5% off (HSE06's 2%), at worst 31% high or 66% low, and the top frequency 3%. Across 120 crystals, r²SCAN's static permittivity was typically 4% off below 20, and 21% above. Our DFT code gives the electrons' response and force constants. A repeat uses VASP. Our own scripts take slopes where runs give only forces or Berry phases, impose symmetry and sum rules, find the modes, and apply Gonze and Lee's formulas."}, "caution": "Some of these results are doubtful; see the notes after them.", "structure": {"cell": {"a": 6.35}, "sites": [["Sr", "4a", 0, 0, 0], ["Se", "4b", 0.5, 0.5, 0.5]], "relaxed_in": "B3LYP", "starting_structure": "a measured one from the Crystallography Open Database"}, "values": {"electronic_permittivity": 4.5, "static_permittivity": 11.3, "refractive_index": 2.122, "birefringence": 0, "lowest_optical_vibration_at_Γ_in_cm⁻¹": 124, "highest_vibration_at_Γ_without_the_longitudinal_shift_in_cm⁻¹": 124, "highest_vibration_at_Γ_with_the_longitudinal_shift_in_cm⁻¹": 196}, "notes_on_the_results": {"notes": ["Our DFT code calculated the response to a field and the vibrations at Γ by perturbation theory in B3LYP, for the relaxed crystal. The field's k-mesh was a little too coarse. So the response is corrected by two thirds of the change that r²SCAN shows from that mesh to a converged one, since HSE06's electronic permittivity changed by about that share in our tests. Uncorrected, its mean is 4.47.", "Electronic permittivity ε∞, with the ions held: 4.50. Well below the gap and above the vibrations, the mean gives a refractive index of 2.122.", "Born charges in e, as means over directions: Sr +2.38, Se −2.38.", "Static permittivity, with the ions free and the cell held: 11.3. The ions' part comes from the vibration at 124 cm⁻¹, whose kinetic energy is 53% Se and 47% Sr.", "Optical vibrations at Γ, without the longitudinal shift, in cm⁻¹: 124* (×3). Those marked * are infrared-active. With the field that a long polar wave brings, the highest frequency in any direction is 196 cm⁻¹."], "on_the_method": {"caveats": ["Our DFT code calculated the response to a field and the vibrations at Γ by perturbation theory in B3LYP, for the relaxed crystal. The field's k-mesh was a little too coarse. So the response is corrected by two thirds of the change that r²SCAN shows from that mesh to a converged one, since HSE06's electronic permittivity changed by about that share in our tests."]}}, "run_times": {"this_calculation": ["Our DFT code, B3LYP DFPT Γ-point phonons with their ground state (2 atoms, 5×5×5 k-mesh): 26 s on 16 vCPUs (Intel Xeon).", "Our DFT code, B3LYP single point (2 atoms, 4×4×4 k-mesh): 2 s on 16 vCPUs (Intel Xeon).", "Our DFT code, B3LYP DFPT permittivity and Born charges with their ground state, 2 runs (2 atoms): 7 s (4×4×4 k-mesh) and 17 s (5×5×5 k-mesh) on 16 vCPUs (Intel Xeon).", "Our DFT code, r²SCAN DFPT permittivity and Born charges with their ground state, 2 runs (2 atoms, 5×5×5 k-mesh): 18 s and 52 s (6×6×6 k-mesh for the field's response in a reduced basis) on 4 vCPUs (Intel Xeon).", "Together these used 19 vCPU-minutes."]}}